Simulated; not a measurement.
{"formula": "Mn4Te3Se", "space_group": "P-6m2", "property": "effective masses", "method": {"name": "r²SCAN without spin–orbit coupling or phonons, as the bare bands' conductivity masses, averaged over each edge's carriers at 300 K", "program": "The DFT code and BoltzTraP2 26.3.1", "known_error": "We have no test on magnets, whose masses depend strongly on the functional."}, "notes": ["A carrier's mass is the harmonic mean over directions.", "The distance to the next band is the least at one k-point, among the states within 0.1 eV of the edge.", "Spin–orbit coupling on its heavy atoms can change the masses markedly.", "Spin–orbit coupling splits a degenerate valence top, and can make the holes' density-of-states mass lighter.", "The moments are held in their order, which a real crystal may have lost at 300 K. Another order, even of nearly the same energy, can halve or double a heavy mass.", "Coordinates of k are in the reciprocal axes of the conventional cell.", "The remaining notes are on the crystal's structure and ground state.", "With spin–orbit coupling a gap in r²SCAN is usually too narrow, so it needn't be nearer the real one than the gap without.", "r²SCAN can choose the wrong magnetic order, or give one to a crystal that really has none."], "caution": "Some of these results are doubtful; see the notes after them.", "structure": {"cell": {"a": 4.05, "c": 13.105}, "sites": [["Mn", "2g", 0, 0, 0.1281], ["Mn", "2g", 0, 0, 0.3849], ["Te", "1c", "1/3", "2/3", 0], ["Te", "2i", "2/3", "1/3", 0.2563], ["Se", "1d", "1/3", "2/3", 0.5]], "relaxed_in": "r²SCAN", "starting_structure": "a calculated one from the Materials Project"}, "values": {"electron_mass_mₑ": 0.88, "electron_masses_by_direction_mₑ": {"in the ab plane": 0.63, "along c": 4.8}, "electron_density_of_states_mass_mₑ": 3.7, "effective_density_of_conduction_states_at_300_K_per_cm3": 1.8e+20, "conduction_bottom_at": "near k = (0.47, 0, 0.29)", "distance_to_the_next_conduction_band_of_its_spin_eV": 0.03, "hole_mass_mₑ": 0.31, "hole_masses_by_direction_mₑ": {"in the ab plane": 0.24, "along c": 0.84}, "hole_density_of_states_mass_mₑ": 0.69, "effective_density_of_valence_states_at_300_K_per_cm3": 1.4e+19, "valence_top_at": "Γ", "distance_to_the_next_valence_band_of_its_spin_eV": 0.0}, "ground_state": {"method": "r²SCAN", "program": "dft", "energy_above_hull_meV_per_atom": 62, "magnetic_order": "antiferromagnetic"}, "notes_on_the_results": {"notes": ["Two bands of one spin meet at the valence top, to within 5 meV.", "HSE06 puts the conduction bottom at L, so the electrons' masses may differ from these.", "The gap of these bands, 0.77 eV, is well under HSE06's, 1.47, so a light band's mass is probably too light.", "The remaining notes are on the crystal's structure and ground state.", "Without a U, the gap in r²SCAN of a compound with moments on an open d shell can be several times too narrow."]}, "run_times": {"this_property": ["r²SCAN single point with band energies, 5 runs (8 atoms, 243 k-points, spin-polarised): from 15 s (bands at 50 k-points) to 47 s (bands at 320 k-points) on 16 vCPUs (AMD EPYC), summing to 2.5 min.", "r²SCAN single point with band energies (8 atoms, 243 k-points, bands at 1 k-point, spin-polarised): 24 s on 4 vCPUs (AMD EPYC).", "BoltzTraP2, band interpolation and Boltzmann transport (8 atoms, 8 bands, 441 irreducible k-points): 10 s on 4 vCPUs (AMD EPYC).", "Together these used 43 vCPU-minutes."]}}